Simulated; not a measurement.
{"formula": "Mn2CrO4", "space_group": "C2/c", "property": "orbital make-up of the electronic states", "method": {"name": "r²SCAN+U (U = 1.7 eV on Mn and 1 eV on Cr), with Löwdin's projections of the states", "program": "our DFT code", "known_error": "In our tests on eleven compounds of Cr to Ni, VASP's U, which acts on other orbitals than our DFT code's, gave the d states 1 to 9 points more of the valence edge, in one made the lowest empty state another band's, and moved the d states' centre up by up to 0.4 eV and the anion's p down by up to 0.6 in the five where those were compared, while another choice of orbitals often changes a share by 10 to 60% of itself."}, "notes": ["Our DFT code projects the states on free atoms' orbitals, made orthogonal by Löwdin's method, and our own script averages over energy, so counts and shares are approximate.", "A shell's centre is the mean energy of the middle 80% of its filled states, over all its element's atoms, and its marks are the means around their 10% and 90% points. Its count includes its share of the bonds, so a formally empty shell has one too.", "What a shell has below the lowest energy that is counted, as in the 2s bands of N, O and F, is left out, so its count can be short.", "Energies are from the valence-band top, and states are counted down to −12 eV. A shell may have gaps between its marks, so its centre is a mean and needn't be a level. Weight in a distant band can pull a mark far out, and the centre too.", "The U lowers the filled states of the shell that it acts on and raises the empty ones, so these figures depend on its size.", "The shares of the highest filled and the lowest empty state are means over any states that are degenerate with them. Those within 0.3 eV can differ, since a flatter band nearby can outweigh that state.", "The rest of the states lies in shells that aren't named, such as most elements' outer s, or in no orbital, as between the atoms. Most metals' empty p shells aren't projected on, so their neighbours' counts and shares take in part of that weight.", "The remaining notes are on the crystal's structure and ground state.", "In our tests on oxides, the gap in r²SCAN with a U missed measured ones by 0.5 eV on average, and was about as often too wide as too narrow.", "r²SCAN+U can choose the wrong magnetic order, or give one to a crystal that really has none."], "caution": "The crystal's structure or ground state is in some doubt; see the notes after the results.", "structure": {"cell": {"a": 8.242, "b": 8.425, "c": 5.975, "beta": 132.25}, "sites": [["Mn", "4c", 0.25, 0.25, 0], ["Mn", "4e", 0, 0.3809, 0.25], ["Cr", "4a", 0, 0, 0], ["O", "8f", 0.0181, 0.2354, -0.001], ["O", "8f", 0.2201, 0.0154, 0.954]], "relaxed_in": "r²SCAN+U (U = 1.7 eV on Mn and 1 eV on Cr)", "starting_structure": "a calculated one from the Materials Project"}, "values": {"filled_shells": {"Mn 3d": {"electrons_per_atom": 5.0, "centre_eV": -3.23, "lower_mark_eV": -5.8, "upper_mark_eV": -0.9}, "Cr 3d": {"electrons_per_atom": 4.1, "centre_eV": -2.61, "lower_mark_eV": -5.8, "upper_mark_eV": -0.7}, "O 2p": {"electrons_per_atom": 5.1, "centre_eV": -4.08, "lower_mark_eV": -6.1, "upper_mark_eV": -1.5}}, "shares_within_0.3_eV_of_the_valence_band_top_percent": {"O 2p": 49, "Mn 3d": 42, "Cr 3d": 6, "the rest": 3}, "shares_within_0.3_eV_of_the_conduction_band_bottom_percent": {"Mn 3d": 54, "O 2p": 33, "Cr 3d": 2, "the rest": 10}, "shares_of_the_highest_filled_state_percent": {"O 2p": 52, "Mn 3d": 40, "Cr 3d": 5, "the rest": 3}, "shares_of_the_lowest_empty_state_percent": {"Mn 3d": 54, "O 2p": 29, "Cr 3d": 4, "the rest": 13}}, "ground_state": {"method": "r²SCAN+U", "program": "our DFT code", "energy_above_hull_meV_per_atom": 7, "magnetic_order": "antiferromagnetic"}, "notes_on_the_results": {"notes": ["The remaining notes are on the crystal's structure and ground state.", "The electrons with a U may settle in several states, and this is the lowest that a search found in this cell."]}, "run_times": {"this_property": ["Our DFT code, r²SCAN+U single point with density of states (14 atoms, 150 k-points, 1,573-point k-mesh for the density of states, spin-polarised): 4.2 min on 16 vCPUs (AMD EPYC)."]}}